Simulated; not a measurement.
{"formula": "LiMnO4·3H2O", "space_group": "P6_3mc", "property": "lattice thermal conductivity", "of": {"temperature_K": 600}, "method": {"name": "the phonons' Boltzmann equation with three-phonon, four-phonon and isotope scattering, and wave-like tunnelling between branches, on forces from r²SCAN+rVV10", "program": "The DFT code, phono3py 4.13 and FourPhonon 1.3, with our own scripts for the force constants", "known_error": "In our tests near 300 K, some in PBEsol, crystals that were too anharmonic for this method or had imaginary modes came out at 0.3 to 4 times the measured value."}, "notes": ["The crystal is taken as perfectly ordered, and any mixing of its elements on one kind of site, as in a solid solution, would usually lower the conductivity, and greatly if their masses differ widely.", "An element's sites are numbered in the order in which the structure lists them.", "Wavevectors q are in the reciprocal axes of the conventional cell.", "The remaining notes are on the crystal's structure and ground state.", "The gap in r²SCAN+rVV10 is typically 20 to 30% too narrow, by our tests."], "caution": "Some of these results are doubtful; see the notes after them.", "structure": {"cell": {"a": 7.6, "c": 5.236}, "sites": [["Li", "2a", 0, 0, 0], ["Mn", "2b", "1/3", "2/3", 0.2407], ["O", "2b", "1/3", "2/3", 0.9378], ["O", "6c", 0.1233, 0.8767, 0.7491], ["O", "6c", 0.4481, 0.5519, 0.3411], ["H", "12d", 0.0663, 0.3357, 0.763]], "relaxed_in": "r²SCAN+rVV10", "starting_structure": "a calculated one from the Materials Project"}, "values": {"conductivity_W_per_m_K": null}, "ground_state": {"method": "r²SCAN+rVV10", "program": "dft", "energy_above_hull_meV_per_atom": 46, "magnetic_order": "none"}, "notes_on_the_results": {"notes": ["The conductivity isn't settled, since at 600 K the calculated widths of its phonons are on average 59.0% of their frequencies, counting none as over 100%, and we trust this perturbation theory only up to 8%. Without four-phonon scattering, whose calculated rates are unsure once they are so high, the mean width would be 8.8%. The fitted force constants give no imaginary phonon.", "Much of the heat would pass by tunnelling between modes, which this method overestimates in a crystal of weakly bound layers, chains or molecules. The solution itself came to 2.63 W/(m K), as a mean over directions. That and the figures below may be far off, and count as no values. In our tests, crystals that were too anharmonic mostly came out at 0.4 to 0.9 times their measured conductivities, but CuI at 4 times. The force constants were fitted to the forces in 48 randomly displaced supercells, with Born charges found by perturbation theory with r²SCAN.", "By direction, the solution came to 3.52 W/(m K) in the plane of a and b, and 0.85 along c. The lowest isn't settled, since much of it is tunnelling between modes, which this method overestimates across weakly bound layers or chains. The middle principal value, 3.52, may be too high, since 93% of it is tunnelling between modes, which this method overestimates across weakly bound chains or molecules.", "The heat capacity is 3.54 MJ/(m³ K). In displacements as large as classical thermal motion's, the cubic forces are 23% of the harmonic ones. The strongest bonds set that figure, which says little of a loosely held atom. Over all the modes, most of which carry little heat, the phonons' widths are on average 59.0% of their frequencies, and would be 8.8% without four-phonon scattering. Four-phonon collisions make 51% of the scattering of those that carry the heat.", "Half of the heat is carried by phonons below 56 cm⁻¹, and nine tenths below 159, in a spectrum that reaches 3674 and whose widest gap runs from 1676 to 3582. Half is carried by free paths of over 2.1 nm, in modes that hold 0.56% of the heat capacity. Half is carried by phonons that are faster than 2.4 km/s, and half by those that live longer than 0.92 ps. These medians follow whichever modes still carry the heat, so more scattering can raise them.", "By frequency, 37% of the heat is carried below 50 cm⁻¹, and from there, in steps of 25 cm⁻¹, the shares are 33, 10, 5, 2, 3, 4 and 1%, with 4% above 225. By branch, counted from the lowest at each wavevector, the first 6 carry 21, 26, 25, 2, 4 and 2%, and the other 84 together 21%.", "These are the 8 modes with the largest shares of the heat on this mesh of 175 wavevectors, each with its number of equivalent wavevectors, its frequency, speed and lifetime, and their joint share: branch 3 at q = (1/5, 0, 1/7), ×12, 60 cm⁻¹, 3.9 km/s, 0.97 ps, 9.6%; branch 1 at q = (1/5, 0, 0), ×6, 25 cm⁻¹, 2.4 km/s, 3.7 ps, 8.1%; branch 2 at q = (1/5, 0, 0), ×6, 31 cm⁻¹, 2.9 km/s, 2.4 ps, 7.7%; branch 3 at q = (1/5, 0, 0), ×6, 52 cm⁻¹, 3.9 km/s, 1.2 ps, 6.8%; branch 2 at q = (1/5, 0, 1/7), ×12, 37 cm⁻¹, 2.7 km/s, 1.4 ps, 6.5%; branch 1 at q = (1/5, 0, 1/7), ×12, 35 cm⁻¹, 2.1 km/s, 1.4 ps, 4.0%; branch 3 at q = (0, 0, 1/7), ×2, 35 cm⁻¹, 3.0 km/s, 2.3 ps, 2.6%; branch 2 at q = (1/5, 0, 2/7), ×12, 51 cm⁻¹, 2.4 km/s, 0.90 ps, 2.5%. The modes nearest Γ also stand for the longer waves that the mesh misses, so their shares, and those of the lowest frequencies, depend on the mesh. The four-phonon rates are sampled at random, so the lifetime and share of a mode that is scattered mostly that way can be far off.", "It would be 20% higher without four-phonon scattering, the same with one isotope of each element, and the same by relaxation times, which treat every collision as resisting the flow. Tunnelling between modes gives 90% of it, or 2.4 W/(m K), which is left out of the shares of the heat above. In grains of 100 nm, whose walls scatter every phonon, it is 2.62 W/(m K), or 100% as much. That includes 2.4 W/(m K) of tunnelling, which was calculated again with the walls' scattering added to the modes' widths. Of the heat in those grains, tunnelling aside, half is carried below 56 cm⁻¹ and nine tenths below 161, and the lowest three branches carry 71%. Tunnelling isn't calculated again for the mean values without four-phonon scattering and with one isotope of each element, but is held at 2.4 W/(m K).", "By the fitted force constants, the lowest optical mode at Γ is 73 cm⁻¹, moving the atoms mostly along c, with 73% of its kinetic energy on O (55% on O2 and 14% on O3) and 15% on Mn; and the lowest mode of the waves that double the cell, at M, is 54 cm⁻¹, moving the atoms mostly along c, with 78% of its kinetic energy on O (72% on O2) and 11% on Li. A mode can be low because its atoms are heavy, so these shares needn't show which atom is held most loosely.", "At 600 K its phonons are strongly damped. Heat then also shifts their frequencies, which is left out, and can change the value by a third or more. The widths and the four-phonon share may be too high, and the conductivity too low, since the crystal has stiff bonds, with phonons up to 3674 cm⁻¹, and where such bonds swing, as in a molecular ion, this method can overstate four-phonon scattering. Hydrogen's zero-point motion is large, and its effect on the force constants is left out. In our test, r²SCAN gave LiH 1.5 times its measured conductivity, and NaH 3 times a pressed pellet's.", "A separate calculation of its harmonic spectrum, by frozen waves, found no imaginary mode at its own wavevectors."]}, "run_times": {"this_property": ["Drawing of randomly displaced supercells: 4 s on 4 vCPUs (AMD EPYC).", "r²SCAN+rVV10 single point, 52 runs: from 6 s (90 atoms, 4 k-points) to 21 s (150 atoms, 2×2×2 k-mesh) on 16 vCPUs (AMD EPYC), summing to 9.3 min.", "r²SCAN DFPT permittivity and Born charges with their ground state (30 atoms, 80 k-points, further k-points of its own for the field's response): 18 s on 16 vCPUs (AMD EPYC).", "phono3py and FourPhonon, phonon Boltzmann transport with three-phonon scattering and randomly sampled four-phonon processes, after a fit of force constants to given forces (30 atoms, 175 three-phonon q-points): 4.6 min on 16 vCPUs (AMD EPYC).", "Together these used 3.8 vCPU-hours."]}}